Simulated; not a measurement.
{"formula": "TiO2", "space_group": "C2/m", "property": "band gap", "method": {"name": "HSE06, without phonons or spin–orbit coupling, but for the values that name the coupling", "program": "dft", "known_error": "In our tests on 35 oxides of early transition metals to which it gave over 4 eV, HSE06's gap was always wider than the measured one, mostly an edge of absorption, by 1.0 eV on average."}, "notes": ["HSE06's band edges were sought on its k-mesh, at points where the ground state's bands lie at or near their edges, and where its own levels pointed to a narrower gap. So a place that symmetry doesn't fix is usually taken from those bands, and is only rough.", "Coordinates of k are in the reciprocal axes of the conventional cell."], "structure": {"cell": {"a": 12.188, "b": 3.733, "c": 6.561, "beta": 107.01}, "sites": [["Ti", "4i", 0.1006, 0, 0.2096], ["Ti", "4i", 0.1945, 0, 0.7827], ["O", "4i", 0.0583, 0, 0.8705], ["O", "4i", 0.133, 0, 0.5037], ["O", "4i", 0.264, 0, 0.153], ["O", "4i", 0.3615, 0, 0.7942]], "relaxed_in": "r²SCAN", "starting_structure": "a calculated one from the Materials Project"}, "values": {"band_gap_eV": 4.38, "gap_type": "indirect", "valence_top_at": "near k = (0.99, 0.43, −0.48)", "conduction_bottom_at": "Γ", "least_direct_gap_eV": 4.58, "least_direct_gap_at": "near k = (0.44, 0, −0.09)", "band_gap_with_spin_orbit_eV": 4.38}, "measured": ["Measured: band gap 3.0 eV (TiO2 (B), n-type).", "Measured on TiO2 (anatase, I41/amd): smallest direct gap 3.98 eV (experiment quoted from earlier work).", "Measured on TiO2 (anatase, I41/amd): smallest direct gap 3.5 eV."], "ground_state": {"method": "r²SCAN", "program": "dft", "energy_above_hull_meV_per_atom": 0, "band_gap_eV": 3.2, "magnetic_order": "none"}, "notes_on_the_results": {"notes": ["Spin–orbit coupling doesn't change the gap in r²SCAN on this structure, and so is taken not to change HSE06's."]}, "run_times": {"this_property": ["HSE06 single point with band energies (12 atoms, 36 k-points, bands at 6 k-points): 23 s on 16 vCPUs (AMD EPYC).", "r²SCAN+SOC single point with band energies (12 atoms, 72 k-points, with a search for the band edges): 3.0 min on 16 vCPUs (AMD EPYC).", "Together these used 54 vCPU-minutes.", "Of these, the runs added for a study of the band edges with spin–orbit coupling used 47 vCPU-minutes."]}}